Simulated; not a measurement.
{"formula": "Cr3Ga", "space_group": "Pm-3n", "property": "a structure, formation energy and energy above competing phases from up to four learned potentials", "method": {"name": "a look by learned potentials, starting from the crystal as relaxed in r²SCAN", "program": "UPET 0.3.1; MACE 0.3.16; ASE 3.30", "run_in": "the learned potential PET-OMATPES", "as_run": ["Learned potentials relaxed the crystal again, with its symmetry kept, so the structure and all values here come from their relaxations and not from DFT's. They give no moments and no gap. This is PET-OMATPES's structure."], "in_general": "Up to four learned potentials, and not DFT, relax the crystal, its elements and its likeliest competing phases: PET-MAD 1.6 and PET-OMATPES, which learned r²SCAN, and PET-OMat and MACE-MPA-0, which learned PBE. The first that suits it gives the values. None has dispersion or tells magnetic orders apart. For nine in ten dense, nonmagnetic crystals, volume was within 1% of r²SCAN's, and energy above competing phases within 25 meV per atom. ASE relaxes each structure, and our own scripts compare their energies. A gas is taken as a solid, with a fixed correction to r²SCAN's gas in the potentials that learned that functional.", "caveats": ["In our tests against r²SCAN, PET-OMATPES's formation energies were typically 0.2 eV too low for each Cr (with a scatter of 0.15)."]}, "notes": ["potential | learned from | space group | volume (Å³ per atom) | formation energy (eV per atom) | height above the lowest mixture (meV per atom)", "In our tests against r²SCAN, PET-OMATPES's formation energies were typically 0.2 eV too low for each Cr (with a scatter of 0.15).", "Fixed settings of the potentials' relaxations of a crystal and its competing phases, unless a run says otherwise: BFGS moves the atoms and the cell together, in steps of up to 0.15 Å, until the forces are under 0.003 eV/Å or ten energies in a row lie within 0.04 meV per atom. It stops after 300 steps, or fewer in a cell of over 20 atoms, and has then settled only if its energy moved by under 2 meV per atom in the last fifth of those steps."], "caution": "Some of these results are doubtful; see the notes after them.", "structure": {"cell": {"a": 4.859}, "sites": [["Cr", "6c", 0.25, 0, 0.5], ["Ga", "2a", 0, 0, 0]], "relaxed_in": "r²SCAN", "starting_structure": "a measured one from the Crystallography Open Database"}, "values": {"volume_in_a_learned_potential_at_its_own_relaxed_structure_in_Å³_per_atom": 11.81, "formation_energy_in_a_learned_potential_at_its_own_relaxed_structures_in_eV_per_atom": -0.049, "energy_above_competing_phases_in_a_learned_potential_at_its_own_relaxed_structures_in_meV_per_atom": 114}, "notes_on_the_results": {"notes": ["Learned potentials relaxed the crystal again, with its symmetry kept, so the structure and all values here come from their relaxations and not from DFT's. They give no moments and no gap. This is PET-OMATPES's structure.", "Relaxed Cr₃Ga: space group Pm-3n, 8 atoms in the primitive cell, 11.81 Å³ per atom, 7.93 g/cm³", "{\"group\": \"Pm-3n\", \"cell\": {\"a\": 4.555}, \"sites\": [[\"Cr\", \"6c\", 0.25, 0, 0.5], [\"Ga\", \"2a\", 0, 0, 0]]}", "Neighbours: Cr has 10 Cr (2 at 2.28 and 8 at 2.79 Å) and 4 Ga at 2.55 Å. Ga has 12 Cr at 2.55 Å [icosahedron]. The shortest Ga–Ga distance is 3.94 Å.", "PET-OMATPES | r²SCAN | Pm-3n | 11.81 | −0.049 | 114", "PET-OMat | PBE | Pm-3n | 12.09 | 0.016 | 38", "MACE-MPA-0 | PBE | Pm-3n | 12.27 | −0.040 | 3", "Each potential's energies are on its own scale. It relaxed the elements too, and the listed phases that were likeliest to compete: 3 compounds of other formulas. In PET-OMATPES the energy above these competing phases is 114 meV per atom, which is the height above the mixture.", "PET-MAD is left out, since it learned from calculations without spin. Given the above, the following numbers count as no result, and can be far off. PET-MAD gave a volume of 11.74 Å³ per atom, a formation energy of −0.050 eV per atom and a height of −9 meV per atom above the lowest mixture.", "In PET-OMATPES, the lowest mixture is 50% Cr₂Ga (structure by analogy, space group I4/mmm) and 50% Cr₅Ga (from Alexandria, space group Cmmm), by atoms. In PET-OMat, MACE-MPA-0 and PET-MAD, it is 75% Cr₂Ga (structure by analogy, space group I4/mmm) and 25% elemental Cr (space group Im-3m), by atoms.", "Relaxing the crystal took 6 steps in PET-OMATPES (from PET-OMat's result), 7 steps in PET-OMat and 6 steps in MACE-MPA-0."]}, "run_times": {"this_calculation": ["The learned potentials MACE-MPA-0, PET-MAD, PET-OMat and PET-OMATPES, relaxation in each, 8 runs: from 15 s (8 atoms) to 23 s (1 atom) on 4 vCPUs, summing to 2.5 min."]}}